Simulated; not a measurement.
{"formula": "Ca(NH3)(H5BN)2", "space_group": "P2_1/c", "property": "infrared spectrum", "method": {"name": "r²SCAN+rVV10, from the harmonic vibrations at Γ and the Born charges, with the response to a field in r²SCAN", "program": "dft", "known_error": "In our tests of r²SCAN on 200 measured infrared and Raman lines of 41 crystals, half of the frequencies were within 1.6% and nine in ten within 7%, soft ones worst, but no intensity was compared with a measurement."}, "notes": ["By symmetry, the optical modes are 57Ag + 57Bg, seen in Raman spectra alone; and 56Au + 55Bu, seen in infrared spectra alone.", "Only a few kinds of bond are examined in naming a mode's motion, so it may also stretch others.", "The lines are at their harmonic, transverse frequencies. Stability away from Γ wasn't calculated. Intensities are areas, averaged over directions and for a mole of the formula as it's written. A relative one has the largest as 100, and is null where symmetry forbids the line. Brackets give the direction of the field that is absorbed. Only the main shares of the kinetic energy are given.", "Harmonic stretches of bonds to H lie several per cent above the real ones.", "The remaining notes are on the crystal's structure and ground state.", "The gap in r²SCAN+rVV10 is typically 20 to 30% too narrow, by our tests."], "caution": "Some of these results are doubtful; see the notes after them.", "values": {"infrared_active_lines": 111, "strongest_line_cm-1": 2154, "its_intensity_km_per_mol": 579, "total_intensity_km_per_mol": 6846, "highest_polar_longitudinal_frequency_cm-1": 3544, "lines": [{"frequency_cm-1": 52, "symmetry": "Ag", "relative_intensity": null, "raman_active": true, "kinetic_energy": "N 37%, Ca 37%"}, {"frequency_cm-1": 68, "symmetry": "Bg", "relative_intensity": null, "raman_active": true, "kinetic_energy": "Ca 43%, N 39%"}, {"frequency_cm-1": 72, "symmetry": "Bu (⊥ b)", "relative_intensity": 2, "raman_active": false, "kinetic_energy": "N 42%, Ca 39%"}, {"frequency_cm-1": 73, "symmetry": "Ag", "relative_intensity": null, "raman_active": true, "kinetic_energy": "Ca 60%, N 24%"}, {"frequency_cm-1": 80, "symmetry": "Bg", "relative_intensity": null, "raman_active": true, "kinetic_energy": "Ca 42%, N 37%"}, {"frequency_cm-1": 82, "symmetry": "Au (∥ b)", "relative_intensity": 3, "raman_active": false, "kinetic_energy": "Ca 47%, N 34%"}, {"frequency_cm-1": 83, "symmetry": "Ag", "relative_intensity": null, "raman_active": true, "kinetic_energy": "Ca 45%, N 35%"}, {"frequency_cm-1": 85, "symmetry": "Bg", "relative_intensity": null, "raman_active": true, "kinetic_energy": "Ca 38%, N 29%, H 18%"}, {"frequency_cm-1": 94, "symmetry": "Ag", "relative_intensity": null, "raman_active": true, "kinetic_energy": "N 56%, H 20%, B 20%", "motion": "shifts H₅BN groups"}, {"frequency_cm-1": 95, "symmetry": "Au (∥ b)", "relative_intensity": 1, "raman_active": false, "kinetic_energy": "N 40%, Ca 30%, B 15%"}, {"frequency_cm-1": 98, "symmetry": "Bu (⊥ b)", "relative_intensity": 1, "raman_active": false, "kinetic_energy": "N 48%, H 29%, Ca 21%"}, {"frequency_cm-1": 107, "symmetry": "Au (∥ b)", "relative_intensity": 0, "raman_active": false, "kinetic_energy": "N 50%, H 23%, B 15%", "motion": "shifts H₅BN groups"}, {"frequency_cm-1": 112, "symmetry": "Bg", "relative_intensity": null, "raman_active": true, "kinetic_energy": "N 52%, H 22%"}, {"frequency_cm-1": 113, "symmetry": "Au (∥ b)", "relative_intensity": 0, "raman_active": false, "kinetic_energy": "N 44%, Ca 29%, H 17%"}, {"frequency_cm-1": 121, "symmetry": "Ag", "relative_intensity": null, "raman_active": true, "kinetic_energy": "N 39%, H 22%, Ca 21%"}, {"frequency_cm-1": 123, "symmetry": "Bu (⊥ b)", "relative_intensity": 2, "raman_active": false, "kinetic_energy": "N 41%, B 23%, H 22%", "motion": "shifts H₅BN groups"}, {"frequency_cm-1": 128, "symmetry": "Bg", "relative_intensity": null, "raman_active": true, "kinetic_energy": "N 46%, H 32%"}, {"frequency_cm-1": 129, "symmetry": "Au (∥ b)", "relative_intensity": 3, "raman_active": false, "kinetic_energy": "N 53%, H 24%, B 16%"}, {"frequency_cm-1": 134, "symmetry": "Ag", "relative_intensity": null, "raman_active": true, "kinetic_energy": "N 50%, H 22%, B 20%"}, {"frequency_cm-1": 138, "symmetry": "Bg", "relative_intensity": null, "raman_active": true, "kinetic_energy": "N 59%, H 26%", "motion": "shifts NH₃ groups"}, {"frequency_cm-1": 139, "symmetry": "Bu (⊥ b)", "relative_intensity": 9, "raman_active": false, "kinetic_energy": "N 45%, Ca 23%, H 19%"}, {"frequency_cm-1": 148, "symmetry": "Ag", "relative_intensity": null, "raman_active": true, "kinetic_energy": "N 53%, H 26%, B 18%", "motion": "shifts H₅BN groups"}, {"frequency_cm-1": 150, "symmetry": "Bu (⊥ b)", "relative_intensity": 6, "raman_active": false, "kinetic_energy": "N 37%, H 29%, B 25%"}, {"frequency_cm-1": 154, "symmetry": "Au (∥ b)", "relative_intensity": 3, "raman_active": false, "kinetic_energy": "N 36%, H 33%, B 24%"}, {"frequency_cm-1": 158, "symmetry": "Bg", "relative_intensity": null, "raman_active": true, "kinetic_energy": "N 53%, H 30%"}, {"frequency_cm-1": 170, "symmetry": "Bg", "relative_intensity": null, "raman_active": true, "kinetic_energy": "B 39%, H 29%, N 24%"}, {"frequency_cm-1": 173, "symmetry": "Ag", "relative_intensity": null, "raman_active": true, "kinetic_energy": "N 45%, H 25%, B 18%"}, {"frequency_cm-1": 173, "symmetry": "Bu (⊥ b)", "relative_intensity": 2, "raman_active": false, "kinetic_energy": "N 60%, H 25%", "motion": "shifts NH₃ groups"}, {"frequency_cm-1": 174, "symmetry": "Au (∥ b)", "relative_intensity": 7, "raman_active": false, "kinetic_energy": "N 43%, H 27%, Ca 16%"}, {"frequency_cm-1": 177, "symmetry": "Bg", "relative_intensity": null, "raman_active": true, "kinetic_energy": "N 47%, H 20%, Ca 17%"}, {"frequency_cm-1": 179, "symmetry": "Bu (⊥ b)", "relative_intensity": 4, "raman_active": false, "kinetic_energy": "H 35%, B 30%, N 27%"}, {"frequency_cm-1": 182, "symmetry": "Ag", "relative_intensity": null, "raman_active": true, "kinetic_energy": "H 48%, B 28%, N 20%", "motion": "turns H₅BN groups"}, {"frequency_cm-1": 190, "symmetry": "Au (∥ b)", "relative_intensity": 0, "raman_active": false, "kinetic_energy": "H 39%, B 38%, N 19%"}, {"frequency_cm-1": 192, "symmetry": "Au (∥ b)", "relative_intensity": 12, "raman_active": false, "kinetic_energy": "N 32%, B 31%, H 26%", "motion": "shifts H₅BN groups"}, {"frequency_cm-1": 195, "symmetry": "Ag", "relative_intensity": null, "raman_active": true, "kinetic_energy": "N 46%, H 28%, B 17%"}, {"frequency_cm-1": 196, "symmetry": "Bu (⊥ b)", "relative_intensity": 13, "raman_active": false, "kinetic_energy": "H 43%, B 35%, N 18%"}, {"frequency_cm-1": 196, "symmetry": "Bg", "relative_intensity": null, "raman_active": true, "kinetic_energy": "H 55%, B 42%"}, {"frequency_cm-1": 213, "symmetry": "Bu (⊥ b)", "relative_intensity": 2, "raman_active": false, "kinetic_energy": "H 53%, B 23%, N 22%"}, {"frequency_cm-1": 213, "symmetry": "Ag", "relative_intensity": null, "raman_active": true, "kinetic_energy": "B 42%, H 40%, N 16%", "motion": "turns H₅BN groups"}, {"frequency_cm-1": 220, "symmetry": "Bg", "relative_intensity": null, "raman_active": true, "kinetic_energy": "H 48%, B 32%"}, {"frequency_cm-1": 229, "symmetry": "Au (∥ b)", "relative_intensity": 0, "raman_active": false, "kinetic_energy": "H 33%, N 31%, B 27%"}, {"frequency_cm-1": 234, "symmetry": "Au (∥ b)", "relative_intensity": 0, "raman_active": false, "kinetic_energy": "H 88%", "motion": "turns NH₃ groups"}, {"frequency_cm-1": 234, "symmetry": "Ag", "relative_intensity": null, "raman_active": true, "kinetic_energy": "H 79%", "motion": "turns NH₃ groups"}, {"frequency_cm-1": 236, "symmetry": "Bg", "relative_intensity": null, "raman_active": true, "kinetic_energy": "H 59%, N 24%"}, {"frequency_cm-1": 238, "symmetry": "Bu (⊥ b)", "relative_intensity": 2, "raman_active": false, "kinetic_energy": "H 74%", "motion": "turns NH₃ groups"}, {"frequency_cm-1": 243, "symmetry": "Au (∥ b)", "relative_intensity": 0, "raman_active": false, "kinetic_energy": "B 41%, H 34%, N 24%"}, {"frequency_cm-1": 247, "symmetry": "Bu (⊥ b)", "relative_intensity": 11, "raman_active": false, "kinetic_energy": "B 46%, H 41%"}, {"frequency_cm-1": 251, "symmetry": "Bg", "relative_intensity": null, "raman_active": true, "kinetic_energy": "H 34%, B 30%, N 27%"}, {"frequency_cm-1": 251, "symmetry": "Ag", "relative_intensity": null, "raman_active": true, "kinetic_energy": "H 43%, B 38%"}, {"frequency_cm-1": 252, "symmetry": "Ag", "relative_intensity": null, "raman_active": true, "kinetic_energy": "B 48%, H 31%, N 18%"}, {"frequency_cm-1": 258, "symmetry": "Bg", "relative_intensity": null, "raman_active": true, "kinetic_energy": "B 55%, H 30%"}, {"frequency_cm-1": 265, "symmetry": "Au (∥ b)", "relative_intensity": 3, "raman_active": false, "kinetic_energy": "H 41%, B 40%, N 16%", "motion": "turns H₅BN groups"}, {"frequency_cm-1": 273, "symmetry": "Ag", "relative_intensity": null, "raman_active": true, "kinetic_energy": "H 63%"}, {"frequency_cm-1": 275, "symmetry": "Bu (⊥ b)", "relative_intensity": 5, "raman_active": false, "kinetic_energy": "H 46%, B 36%, N 17%", "motion": "turns H₅BN groups"}, {"frequency_cm-1": 281, "symmetry": "Au (∥ b)", "relative_intensity": 0, "raman_active": false, "kinetic_energy": "H 43%, N 24%, B 20%"}, {"frequency_cm-1": 288, "symmetry": "Bg", "relative_intensity": null, "raman_active": true, "kinetic_energy": "H 77%", "motion": "turns H₅BN groups"}, {"frequency_cm-1": 289, "symmetry": "Bu (⊥ b)", "relative_intensity": 3, "raman_active": false, "kinetic_energy": "H 51%, B 23%, N 15%"}, {"frequency_cm-1": 290, "symmetry": "Au (∥ b)", "relative_intensity": 6, "raman_active": false, "kinetic_energy": "H 87%", "motion": "turns H₅BN groups"}, {"frequency_cm-1": 294, "symmetry": "Bu (⊥ b)", "relative_intensity": 15, "raman_active": false, "kinetic_energy": "H 48%, N 21%, B 20%"}, {"frequency_cm-1": 295, "symmetry": "Ag", "relative_intensity": null, "raman_active": true, "kinetic_energy": "H 71%, N 20%", "motion": "turns H₅BN groups"}, {"frequency_cm-1": 298, "symmetry": "Bg", "relative_intensity": null, "raman_active": true, "kinetic_energy": "H 60%, B 20%"}, {"frequency_cm-1": 321, "symmetry": "Bu (⊥ b)", "relative_intensity": 0, "raman_active": false, "kinetic_energy": "N 49%, H 26%, Ca 24%"}, {"frequency_cm-1": 323, "symmetry": "Au (∥ b)", "relative_intensity": 1, "raman_active": false, "kinetic_energy": "N 39%, H 32%, Ca 21%"}, {"frequency_cm-1": 323, "symmetry": "Ag", "relative_intensity": null, "raman_active": true, "kinetic_energy": "N 43%, Ca 25%, H 24%"}, {"frequency_cm-1": 327, "symmetry": "Bg", "relative_intensity": null, "raman_active": true, "kinetic_energy": "N 46%, Ca 30%, H 16%"}, {"frequency_cm-1": 343, "symmetry": "Au (∥ b)", "relative_intensity": 0, "raman_active": false, "kinetic_energy": "N 55%, H 26%, Ca 16%"}, {"frequency_cm-1": 344, "symmetry": "Bu (⊥ b)", "relative_intensity": 0, "raman_active": false, "kinetic_energy": "N 53%, H 34%", "motion": "turns H₅BN groups"}, {"frequency_cm-1": 345, "symmetry": "Ag", "relative_intensity": null, "raman_active": true, "kinetic_energy": "N 52%, H 34%", "motion": "turns H₅BN groups"}, {"frequency_cm-1": 348, "symmetry": "Bg", "relative_intensity": null, "raman_active": true, "kinetic_energy": "N 61%, H 24%", "motion": "turns H₅BN groups"}, {"frequency_cm-1": 361, "symmetry": "Bu (⊥ b)", "relative_intensity": 3, "raman_active": false, "kinetic_energy": "N 48%, Ca 26%, H 24%"}, {"frequency_cm-1": 369, "symmetry": "Au (∥ b)", "relative_intensity": 0, "raman_active": false, "kinetic_energy": "N 45%, H 26%, Ca 26%"}, {"frequency_cm-1": 374, "symmetry": "Ag", "relative_intensity": null, "raman_active": true, "kinetic_energy": "N 48%, Ca 28%, H 21%"}, {"frequency_cm-1": 375, "symmetry": "Bg", "relative_intensity": null, "raman_active": true, "kinetic_energy": "N 45%, Ca 26%, H 24%"}, {"frequency_cm-1": 419, "symmetry": "Au (∥ b)", "relative_intensity": 13, "raman_active": false, "kinetic_energy": "H 85%"}, {"frequency_cm-1": 421, "symmetry": "Ag", "relative_intensity": null, "raman_active": true, "kinetic_energy": "H 83%"}, {"frequency_cm-1": 424, "symmetry": "Bu (⊥ b)", "relative_intensity": 3, "raman_active": false, "kinetic_energy": "H 83%"}, {"frequency_cm-1": 433, "symmetry": "Bg", "relative_intensity": null, "raman_active": true, "kinetic_energy": "H 84%"}, {"frequency_cm-1": 469, "symmetry": "Bu (⊥ b)", "relative_intensity": 9, "raman_active": false, "kinetic_energy": "H 83%"}, {"frequency_cm-1": 470, "symmetry": "Au (∥ b)", "relative_intensity": 6, "raman_active": false, "kinetic_energy": "H 82%"}, {"frequency_cm-1": 477, "symmetry": "Bg", "relative_intensity": null, "raman_active": true, "kinetic_energy": "H 85%", "motion": "turns NH₃ groups"}, {"frequency_cm-1": 479, "symmetry": "Ag", "relative_intensity": null, "raman_active": true, "kinetic_energy": "H 87%"}, {"frequency_cm-1": 483, "symmetry": "Bu (⊥ b)", "relative_intensity": 14, "raman_active": false, "kinetic_energy": "H 89%", "motion": "turns NH₃ groups"}, {"frequency_cm-1": 490, "symmetry": "Bg", "relative_intensity": null, "raman_active": true, "kinetic_energy": "H 88%"}, {"frequency_cm-1": 501, "symmetry": "Ag", "relative_intensity": null, "raman_active": true, "kinetic_energy": "H 88%", "motion": "turns NH₃ groups"}, {"frequency_cm-1": 503, "symmetry": "Au (∥ b)", "relative_intensity": 0, "raman_active": false, "kinetic_energy": "H 85%", "motion": "turns NH₃ groups"}, {"frequency_cm-1": 512, "symmetry": "Bg", "relative_intensity": null, "raman_active": true, "kinetic_energy": "H 88%", "motion": "turns NH₃ groups"}, {"frequency_cm-1": 513, "symmetry": "Ag", "relative_intensity": null, "raman_active": true, "kinetic_energy": "H 84%"}, {"frequency_cm-1": 518, "symmetry": "Bu (⊥ b)", "relative_intensity": 16, "raman_active": false, "kinetic_energy": "H 85%"}, {"frequency_cm-1": 526, "symmetry": "Au (∥ b)", "relative_intensity": 4, "raman_active": false, "kinetic_energy": "H 84%"}, {"frequency_cm-1": 812, "symmetry": "Bu (⊥ b)", "relative_intensity": 33, "raman_active": false, "kinetic_energy": "H 75%, N 19%", "motion": "bends H₅BN groups"}, {"frequency_cm-1": 815, "symmetry": "Au (∥ b)", "relative_intensity": 3, "raman_active": false, "kinetic_energy": "H 79%, N 16%", "motion": "bends H₅BN groups"}, {"frequency_cm-1": 826, "symmetry": "Au (∥ b)", "relative_intensity": 0, "raman_active": false, "kinetic_energy": "H 90%", "motion": "bends H₅BN groups"}, {"frequency_cm-1": 829, "symmetry": "Ag", "relative_intensity": null, "raman_active": true, "kinetic_energy": "H 92%", "motion": "bends H₅BN groups"}, {"frequency_cm-1": 833, "symmetry": "Bg", "relative_intensity": null, "raman_active": true, "kinetic_energy": "H 92%", "motion": "bends H₅BN groups"}, {"frequency_cm-1": 835, "symmetry": "Bu (⊥ b)", "relative_intensity": 11, "raman_active": false, "kinetic_energy": "H 84%", "motion": "bends H₅BN groups"}, {"frequency_cm-1": 835, "symmetry": "Ag", "relative_intensity": null, "raman_active": true, "kinetic_energy": "H 79%, N 16%", "motion": "bends H₅BN groups"}, {"frequency_cm-1": 839, "symmetry": "Bu (⊥ b)", "relative_intensity": 33, "raman_active": false, "kinetic_energy": "H 87%", "motion": "bends H₅BN groups"}, {"frequency_cm-1": 840, "symmetry": "Bg", "relative_intensity": null, "raman_active": true, "kinetic_energy": "H 82%, N 15%", "motion": "bends H₅BN groups"}, {"frequency_cm-1": 845, "symmetry": "Au (∥ b)", "relative_intensity": 12, "raman_active": false, "kinetic_energy": "H 78%, N 18%", "motion": "bends H₅BN groups"}, {"frequency_cm-1": 855, "symmetry": "Ag", "relative_intensity": null, "raman_active": true, "kinetic_energy": "H 64%, N 26%", "motion": "bends H₅BN groups"}, {"frequency_cm-1": 864, "symmetry": "Bg", "relative_intensity": null, "raman_active": true, "kinetic_energy": "H 72%, N 22%", "motion": "bends H₅BN groups"}, {"frequency_cm-1": 871, "symmetry": "Bu (⊥ b)", "relative_intensity": 8, "raman_active": false, "kinetic_energy": "H 94%", "motion": "bends H₅BN groups"}, {"frequency_cm-1": 874, "symmetry": "Ag", "relative_intensity": null, "raman_active": true, "kinetic_energy": "H 96%", "motion": "bends H₅BN groups"}, {"frequency_cm-1": 875, "symmetry": "Bg", "relative_intensity": null, "raman_active": true, "kinetic_energy": "H 93%", "motion": "bends H₅BN groups"}, {"frequency_cm-1": 878, "symmetry": "Au (∥ b)", "relative_intensity": 2, "raman_active": false, "kinetic_energy": "H 94%", "motion": "bends H₅BN groups"}, {"frequency_cm-1": 925, "symmetry": "Bu (⊥ b)", "relative_intensity": 1, "raman_active": false, "kinetic_energy": "B 40%, H 36%, N 24%", "motion": "stretches B–N"}, {"frequency_cm-1": 926, "symmetry": "Au (∥ b)", "relative_intensity": 0, "raman_active": false, "kinetic_energy": "B 38%, H 38%, N 25%", "motion": "stretches B–N"}, {"frequency_cm-1": 926, "symmetry": "Bg", "relative_intensity": null, "raman_active": true, "kinetic_energy": "H 40%, B 38%, N 22%", "motion": "stretches B–N"}, {"frequency_cm-1": 932, "symmetry": "Ag", "relative_intensity": null, "raman_active": true, "kinetic_energy": "H 48%, B 33%, N 19%"}, {"frequency_cm-1": 975, "symmetry": "Bg", "relative_intensity": null, "raman_active": true, "kinetic_energy": "B 43%, N 33%, H 23%", "motion": "stretches B–N"}, {"frequency_cm-1": 977, "symmetry": "Bu (⊥ b)", "relative_intensity": 3, "raman_active": false, "kinetic_energy": "B 43%, N 33%, H 23%", "motion": "stretches B–N"}, {"frequency_cm-1": 978, "symmetry": "Ag", "relative_intensity": null, "raman_active": true, "kinetic_energy": "B 44%, N 32%, H 24%", "motion": "stretches B–N"}, {"frequency_cm-1": 978, "symmetry": "Au (∥ b)", "relative_intensity": 0, "raman_active": false, "kinetic_energy": "B 44%, N 33%, H 23%", "motion": "stretches B–N"}, {"frequency_cm-1": 1042, "symmetry": "Bu (⊥ b)", "relative_intensity": 36, "raman_active": false, "kinetic_energy": "H 75%, B 17%", "motion": "bends H₅BN groups"}, {"frequency_cm-1": 1044, "symmetry": "Ag", "relative_intensity": null, "raman_active": true, "kinetic_energy": "H 75%, B 17%", "motion": "bends H₅BN groups"}, {"frequency_cm-1": 1044, "symmetry": "Au (∥ b)", "relative_intensity": 2, "raman_active": false, "kinetic_energy": "H 75%, B 17%", "motion": "bends H₅BN groups"}, {"frequency_cm-1": 1046, "symmetry": "Bg", "relative_intensity": null, "raman_active": true, "kinetic_energy": "H 74%, B 17%", "motion": "bends H₅BN groups"}, {"frequency_cm-1": 1049, "symmetry": "Bg", "relative_intensity": null, "raman_active": true, "kinetic_energy": "H 76%, B 16%", "motion": "bends H₅BN groups"}, {"frequency_cm-1": 1049, "symmetry": "Au (∥ b)", "relative_intensity": 1, "raman_active": false, "kinetic_energy": "H 74%, B 16%", "motion": "bends H₅BN groups"}, {"frequency_cm-1": 1050, "symmetry": "Bu (⊥ b)", "relative_intensity": 12, "raman_active": false, "kinetic_energy": "H 75%, B 16%", "motion": "bends H₅BN groups"}, {"frequency_cm-1": 1054, "symmetry": "Ag", "relative_intensity": null, "raman_active": true, "kinetic_energy": "H 75%, B 15%", "motion": "bends H₅BN groups"}, {"frequency_cm-1": 1124, "symmetry": "Ag", "relative_intensity": null, "raman_active": true, "kinetic_energy": "H 74%, B 18%", "motion": "bends H₅BN groups"}, {"frequency_cm-1": 1124, "symmetry": "Au (∥ b)", "relative_intensity": 3, "raman_active": false, "kinetic_energy": "H 74%, B 17%", "motion": "bends H₅BN groups"}, {"frequency_cm-1": 1126, "symmetry": "Bu (⊥ b)", "relative_intensity": 2, "raman_active": false, "kinetic_energy": "H 75%, B 17%", "motion": "bends H₅BN groups"}, {"frequency_cm-1": 1135, "symmetry": "Bg", "relative_intensity": null, "raman_active": true, "kinetic_energy": "H 76%, B 17%", "motion": "bends H₅BN groups"}, {"frequency_cm-1": 1152, "symmetry": "Au (∥ b)", "relative_intensity": 5, "raman_active": false, "kinetic_energy": "H 76%, B 18%", "motion": "bends H₅BN groups"}, {"frequency_cm-1": 1156, "symmetry": "Ag", "relative_intensity": null, "raman_active": true, "kinetic_energy": "H 77%, B 17%", "motion": "bends H₅BN groups"}, {"frequency_cm-1": 1158, "symmetry": "Bu (⊥ b)", "relative_intensity": 2, "raman_active": false, "kinetic_energy": "H 87%", "motion": "bends H₅BN groups"}, {"frequency_cm-1": 1158, "symmetry": "Bg", "relative_intensity": null, "raman_active": true, "kinetic_energy": "H 80%", "motion": "bends H₅BN groups"}, {"frequency_cm-1": 1163, "symmetry": "Ag", "relative_intensity": null, "raman_active": true, "kinetic_energy": "H 89%", "motion": "bends H₅BN groups"}, {"frequency_cm-1": 1164, "symmetry": "Au (∥ b)", "relative_intensity": 0, "raman_active": false, "kinetic_energy": "H 90%", "motion": "bends H₅BN groups"}, {"frequency_cm-1": 1167, "symmetry": "Bg", "relative_intensity": null, "raman_active": true, "kinetic_energy": "H 86%", "motion": "bends H₅BN groups"}, {"frequency_cm-1": 1171, "symmetry": "Bu (⊥ b)", "relative_intensity": 5, "raman_active": false, "kinetic_energy": "H 80%, B 15%", "motion": "bends H₅BN groups"}, {"frequency_cm-1": 1188, "symmetry": "Ag", "relative_intensity": null, "raman_active": true, "kinetic_energy": "H 95%", "motion": "bends H₅BN groups"}, {"frequency_cm-1": 1189, "symmetry": "Au (∥ b)", "relative_intensity": 0, "raman_active": false, "kinetic_energy": "H 95%", "motion": "bends H₅BN groups"}, {"frequency_cm-1": 1190, "symmetry": "Bu (⊥ b)", "relative_intensity": 3, "raman_active": false, "kinetic_energy": "H 95%", "motion": "bends H₅BN groups"}, {"frequency_cm-1": 1191, "symmetry": "Bg", "relative_intensity": null, "raman_active": true, "kinetic_energy": "H 95%", "motion": "bends H₅BN groups"}, {"frequency_cm-1": 1205, "symmetry": "Ag", "relative_intensity": null, "raman_active": true, "kinetic_energy": "H 92%", "motion": "bends H₅BN groups"}, {"frequency_cm-1": 1206, "symmetry": "Au (∥ b)", "relative_intensity": 0, "raman_active": false, "kinetic_energy": "H 92%", "motion": "bends H₅BN groups"}, {"frequency_cm-1": 1209, "symmetry": "Bu (⊥ b)", "relative_intensity": 12, "raman_active": false, "kinetic_energy": "H 92%", "motion": "bends H₅BN groups"}, {"frequency_cm-1": 1210, "symmetry": "Bg", "relative_intensity": null, "raman_active": true, "kinetic_energy": "H 92%", "motion": "bends H₅BN groups"}, {"frequency_cm-1": 1217, "symmetry": "Bu (⊥ b)", "relative_intensity": 8, "raman_active": false, "kinetic_energy": "H 85%", "motion": "bends NH₃ groups"}, {"frequency_cm-1": 1219, "symmetry": "Ag", "relative_intensity": null, "raman_active": true, "kinetic_energy": "H 85%", "motion": "bends NH₃ groups"}, {"frequency_cm-1": 1222, "symmetry": "Au (∥ b)", "relative_intensity": 21, "raman_active": false, "kinetic_energy": "H 86%", "motion": "bends NH₃ groups"}, {"frequency_cm-1": 1224, "symmetry": "Bg", "relative_intensity": null, "raman_active": true, "kinetic_energy": "H 85%", "motion": "bends NH₃ groups"}, {"frequency_cm-1": 1247, "symmetry": "Bu (⊥ b)", "relative_intensity": 5, "raman_active": false, "kinetic_energy": "H 95%", "motion": "bends H₅BN groups"}, {"frequency_cm-1": 1247, "symmetry": "Ag", "relative_intensity": null, "raman_active": true, "kinetic_energy": "H 94%", "motion": "bends H₅BN groups"}, {"frequency_cm-1": 1249, "symmetry": "Bg", "relative_intensity": null, "raman_active": true, "kinetic_energy": "H 95%", "motion": "bends H₅BN groups"}, {"frequency_cm-1": 1249, "symmetry": "Au (∥ b)", "relative_intensity": 8, "raman_active": false, "kinetic_energy": "H 93%", "motion": "bends H₅BN groups"}, {"frequency_cm-1": 1286, "symmetry": "Bu (⊥ b)", "relative_intensity": 35, "raman_active": false, "kinetic_energy": "H 93%", "motion": "bends H₅BN groups"}, {"frequency_cm-1": 1288, "symmetry": "Ag", "relative_intensity": null, "raman_active": true, "kinetic_energy": "H 93%", "motion": "bends H₅BN groups"}, {"frequency_cm-1": 1290, "symmetry": "Au (∥ b)", "relative_intensity": 10, "raman_active": false, "kinetic_energy": "H 92%", "motion": "bends H₅BN groups"}, {"frequency_cm-1": 1291, "symmetry": "Bg", "relative_intensity": null, "raman_active": true, "kinetic_energy": "H 92%", "motion": "bends H₅BN groups"}, {"frequency_cm-1": 1297, "symmetry": "Au (∥ b)", "relative_intensity": 20, "raman_active": false, "kinetic_energy": "H 87%", "motion": "bends H₅BN groups"}, {"frequency_cm-1": 1298, "symmetry": "Ag", "relative_intensity": null, "raman_active": true, "kinetic_energy": "H 86%", "motion": "bends H₅BN groups"}, {"frequency_cm-1": 1303, "symmetry": "Bu (⊥ b)", "relative_intensity": 29, "raman_active": false, "kinetic_energy": "H 85%", "motion": "bends H₅BN groups"}, {"frequency_cm-1": 1308, "symmetry": "Bg", "relative_intensity": null, "raman_active": true, "kinetic_energy": "H 85%", "motion": "bends H₅BN groups"}, {"frequency_cm-1": 1595, "symmetry": "Au (∥ b)", "relative_intensity": 3, "raman_active": false, "kinetic_energy": "H 92%", "motion": "bends H₅BN groups"}, {"frequency_cm-1": 1596, "symmetry": "Bu (⊥ b)", "relative_intensity": 21, "raman_active": false, "kinetic_energy": "H 93%", "motion": "bends H₅BN groups"}, {"frequency_cm-1": 1596, "symmetry": "Bg", "relative_intensity": null, "raman_active": true, "kinetic_energy": "H 92%", "motion": "bends H₅BN groups"}, {"frequency_cm-1": 1602, "symmetry": "Ag", "relative_intensity": null, "raman_active": true, "kinetic_energy": "H 93%", "motion": "bends H₅BN groups"}, {"frequency_cm-1": 1606, "symmetry": "Bu (⊥ b)", "relative_intensity": 2, "raman_active": false, "kinetic_energy": "H 93%", "motion": "bends H₅BN groups"}, {"frequency_cm-1": 1607, "symmetry": "Bg", "relative_intensity": null, "raman_active": true, "kinetic_energy": "H 92%", "motion": "bends H₅BN groups"}, {"frequency_cm-1": 1608, "symmetry": "Ag", "relative_intensity": null, "raman_active": true, "kinetic_energy": "H 92%", "motion": "bends H₅BN groups"}, {"frequency_cm-1": 1608, "symmetry": "Au (∥ b)", "relative_intensity": 0, "raman_active": false, "kinetic_energy": "H 93%", "motion": "bends H₅BN groups"}, {"frequency_cm-1": 1643, "symmetry": "Bg", "relative_intensity": null, "raman_active": true, "kinetic_energy": "H 95%", "motion": "bends NH₃ groups"}, {"frequency_cm-1": 1643, "symmetry": "Ag", "relative_intensity": null, "raman_active": true, "kinetic_energy": "H 95%", "motion": "bends NH₃ groups"}, {"frequency_cm-1": 1646, "symmetry": "Au (∥ b)", "relative_intensity": 1, "raman_active": false, "kinetic_energy": "H 95%", "motion": "bends NH₃ groups"}, {"frequency_cm-1": 1646, "symmetry": "Bu (⊥ b)", "relative_intensity": 2, "raman_active": false, "kinetic_energy": "H 95%", "motion": "bends NH₃ groups"}, {"frequency_cm-1": 1651, "symmetry": "Bu (⊥ b)", "relative_intensity": 5, "raman_active": false, "kinetic_energy": "H 95%", "motion": "bends NH₃ groups"}, {"frequency_cm-1": 1651, "symmetry": "Au (∥ b)", "relative_intensity": 0, "raman_active": false, "kinetic_energy": "H 95%", "motion": "bends NH₃ groups"}, {"frequency_cm-1": 1653, "symmetry": "Ag", "relative_intensity": null, "raman_active": true, "kinetic_energy": "H 95%", "motion": "bends NH₃ groups"}, {"frequency_cm-1": 1655, "symmetry": "Bg", "relative_intensity": null, "raman_active": true, "kinetic_energy": "H 95%", "motion": "bends NH₃ groups"}, {"frequency_cm-1": 2153, "symmetry": "Bg", "relative_intensity": null, "raman_active": true, "kinetic_energy": "H 93%", "motion": "stretches B–H"}, {"frequency_cm-1": 2154, "symmetry": "Bu (⊥ b)", "relative_intensity": 100, "raman_active": false, "kinetic_energy": "H 93%", "motion": "stretches B–H"}, {"frequency_cm-1": 2155, "symmetry": "Au (∥ b)", "relative_intensity": 5, "raman_active": false, "kinetic_energy": "H 93%", "motion": "stretches B–H"}, {"frequency_cm-1": 2160, "symmetry": "Ag", "relative_intensity": null, "raman_active": true, "kinetic_energy": "H 93%", "motion": "stretches B–H"}, {"frequency_cm-1": 2196, "symmetry": "Bg", "relative_intensity": null, "raman_active": true, "kinetic_energy": "H 93%", "motion": "stretches B–H"}, {"frequency_cm-1": 2199, "symmetry": "Bu (⊥ b)", "relative_intensity": 73, "raman_active": false, "kinetic_energy": "H 93%", "motion": "stretches B–H"}, {"frequency_cm-1": 2200, "symmetry": "Au (∥ b)", "relative_intensity": 11, "raman_active": false, "kinetic_energy": "H 93%", "motion": "stretches B–H"}, {"frequency_cm-1": 2210, "symmetry": "Ag", "relative_intensity": null, "raman_active": true, "kinetic_energy": "H 93%", "motion": "stretches B–H"}, {"frequency_cm-1": 2253, "symmetry": "Ag", "relative_intensity": null, "raman_active": true, "kinetic_energy": "H 94%", "motion": "stretches B–H"}, {"frequency_cm-1": 2257, "symmetry": "Bu (⊥ b)", "relative_intensity": 61, "raman_active": false, "kinetic_energy": "H 94%", "motion": "stretches B–H"}, {"frequency_cm-1": 2260, "symmetry": "Au (∥ b)", "relative_intensity": 21, "raman_active": false, "kinetic_energy": "H 94%", "motion": "stretches B–H"}, {"frequency_cm-1": 2267, "symmetry": "Bg", "relative_intensity": null, "raman_active": true, "kinetic_energy": "H 94%", "motion": "stretches B–H"}, {"frequency_cm-1": 2269, "symmetry": "Ag", "relative_intensity": null, "raman_active": true, "kinetic_energy": "H 94%", "motion": "stretches B–H"}, {"frequency_cm-1": 2273, "symmetry": "Au (∥ b)", "relative_intensity": 5, "raman_active": false, "kinetic_energy": "H 93%", "motion": "stretches B–H"}, {"frequency_cm-1": 2275, "symmetry": "Bu (⊥ b)", "relative_intensity": 67, "raman_active": false, "kinetic_energy": "H 94%", "motion": "stretches B–H"}, {"frequency_cm-1": 2292, "symmetry": "Bg", "relative_intensity": null, "raman_active": true, "kinetic_energy": "H 95%", "motion": "stretches B–H"}, {"frequency_cm-1": 2329, "symmetry": "Ag", "relative_intensity": null, "raman_active": true, "kinetic_energy": "H 93%", "motion": "stretches B–H"}, {"frequency_cm-1": 2333, "symmetry": "Au (∥ b)", "relative_intensity": 70, "raman_active": false, "kinetic_energy": "H 94%", "motion": "stretches B–H"}, {"frequency_cm-1": 2336, "symmetry": "Bg", "relative_intensity": null, "raman_active": true, "kinetic_energy": "H 93%", "motion": "stretches B–H antisymmetrically"}, {"frequency_cm-1": 2343, "symmetry": "Bu (⊥ b)", "relative_intensity": 7, "raman_active": false, "kinetic_energy": "H 93%", "motion": "stretches B–H"}, {"frequency_cm-1": 2392, "symmetry": "Ag", "relative_intensity": null, "raman_active": true, "kinetic_energy": "H 92%", "motion": "stretches B–H"}, {"frequency_cm-1": 2392, "symmetry": "Au (∥ b)", "relative_intensity": 62, "raman_active": false, "kinetic_energy": "H 92%", "motion": "stretches B–H"}, {"frequency_cm-1": 2397, "symmetry": "Bg", "relative_intensity": null, "raman_active": true, "kinetic_energy": "H 93%", "motion": "stretches B–H"}, {"frequency_cm-1": 2400, "symmetry": "Bu (⊥ b)", "relative_intensity": 8, "raman_active": false, "kinetic_energy": "H 92%", "motion": "stretches B–H"}, {"frequency_cm-1": 3406, "symmetry": "Bg", "relative_intensity": null, "raman_active": true, "kinetic_energy": "H 98%", "motion": "stretches N–H symmetrically"}, {"frequency_cm-1": 3407, "symmetry": "Ag", "relative_intensity": null, "raman_active": true, "kinetic_energy": "H 98%", "motion": "stretches N–H symmetrically"}, {"frequency_cm-1": 3407, "symmetry": "Au (∥ b)", "relative_intensity": 6, "raman_active": false, "kinetic_energy": "H 98%", "motion": "stretches N–H symmetrically"}, {"frequency_cm-1": 3408, "symmetry": "Bu (⊥ b)", "relative_intensity": 7, "raman_active": false, "kinetic_energy": "H 98%", "motion": "stretches N–H symmetrically"}, {"frequency_cm-1": 3466, "symmetry": "Ag", "relative_intensity": null, "raman_active": true, "kinetic_energy": "H 95%", "motion": "stretches N–H symmetrically"}, {"frequency_cm-1": 3466, "symmetry": "Bg", "relative_intensity": null, "raman_active": true, "kinetic_energy": "H 95%", "motion": "stretches N–H symmetrically"}, {"frequency_cm-1": 3466, "symmetry": "Ag", "relative_intensity": null, "raman_active": true, "kinetic_energy": "H 96%", "motion": "stretches N–H symmetrically"}, {"frequency_cm-1": 3466, "symmetry": "Au (∥ b)", "relative_intensity": 2, "raman_active": false, "kinetic_energy": "H 95%", "motion": "stretches N–H symmetrically"}, {"frequency_cm-1": 3467, "symmetry": "Bu (⊥ b)", "relative_intensity": 9, "raman_active": false, "kinetic_energy": "H 95%", "motion": "stretches N–H symmetrically"}, {"frequency_cm-1": 3468, "symmetry": "Bg", "relative_intensity": null, "raman_active": true, "kinetic_energy": "H 95%", "motion": "stretches N–H symmetrically"}, {"frequency_cm-1": 3469, "symmetry": "Au (∥ b)", "relative_intensity": 1, "raman_active": false, "kinetic_energy": "H 96%", "motion": "stretches N–H symmetrically"}, {"frequency_cm-1": 3469, "symmetry": "Bu (⊥ b)", "relative_intensity": 4, "raman_active": false, "kinetic_energy": "H 95%", "motion": "stretches N–H symmetrically"}, {"frequency_cm-1": 3501, "symmetry": "Ag", "relative_intensity": null, "raman_active": true, "kinetic_energy": "H 92%", "motion": "stretches N–H antisymmetrically"}, {"frequency_cm-1": 3502, "symmetry": "Bu (⊥ b)", "relative_intensity": 38, "raman_active": false, "kinetic_energy": "H 92%", "motion": "stretches N–H antisymmetrically"}, {"frequency_cm-1": 3503, "symmetry": "Au (∥ b)", "relative_intensity": 1, "raman_active": false, "kinetic_energy": "H 92%", "motion": "stretches N–H antisymmetrically"}, {"frequency_cm-1": 3503, "symmetry": "Bg", "relative_intensity": null, "raman_active": true, "kinetic_energy": "H 92%", "motion": "stretches N–H antisymmetrically"}, {"frequency_cm-1": 3515, "symmetry": "Ag", "relative_intensity": null, "raman_active": true, "kinetic_energy": "H 92%", "motion": "stretches N–H antisymmetrically"}, {"frequency_cm-1": 3516, "symmetry": "Bu (⊥ b)", "relative_intensity": 32, "raman_active": false, "kinetic_energy": "H 92%", "motion": "stretches N–H antisymmetrically"}, {"frequency_cm-1": 3517, "symmetry": "Bg", "relative_intensity": null, "raman_active": true, "kinetic_energy": "H 92%", "motion": "stretches N–H antisymmetrically"}, {"frequency_cm-1": 3517, "symmetry": "Au (∥ b)", "relative_intensity": 8, "raman_active": false, "kinetic_energy": "H 92%", "motion": "stretches N–H antisymmetrically"}, {"frequency_cm-1": 3537, "symmetry": "Bg", "relative_intensity": null, "raman_active": true, "kinetic_energy": "H 92%", "motion": "stretches N–H antisymmetrically"}, {"frequency_cm-1": 3537, "symmetry": "Bu (⊥ b)", "relative_intensity": 11, "raman_active": false, "kinetic_energy": "H 92%", "motion": "stretches N–H antisymmetrically"}, {"frequency_cm-1": 3538, "symmetry": "Au (∥ b)", "relative_intensity": 6, "raman_active": false, "kinetic_energy": "H 92%", "motion": "stretches N–H antisymmetrically"}, {"frequency_cm-1": 3538, "symmetry": "Ag", "relative_intensity": null, "raman_active": true, "kinetic_energy": "H 92%", "motion": "stretches N–H antisymmetrically"}, {"frequency_cm-1": 3543, "symmetry": "Au (∥ b)", "relative_intensity": 15, "raman_active": false, "kinetic_energy": "H 92%", "motion": "stretches N–H antisymmetrically"}, {"frequency_cm-1": 3543, "symmetry": "Ag", "relative_intensity": null, "raman_active": true, "kinetic_energy": "H 92%", "motion": "stretches N–H antisymmetrically"}, {"frequency_cm-1": 3544, "symmetry": "Bu (⊥ b)", "relative_intensity": 0, "raman_active": false, "kinetic_energy": "H 92%", "motion": "stretches N–H antisymmetrically"}, {"frequency_cm-1": 3544, "symmetry": "Bg", "relative_intensity": null, "raman_active": true, "kinetic_energy": "H 92%", "motion": "stretches N–H antisymmetrically"}]}, "structure": {"cell": {"a": 10.09, "b": 7.017, "c": 9.876, "beta": 117.35}, "sites": [["Ca", "4e", 0.2076, 0.2217, 0.4002], ["B", "4e", 0.1057, 0.5871, 0.735], ["B", "4e", 0.3483, 0.0973, 0.7325], ["N", "4e", 0.0377, 0.7426, 0.6148], ["N", "4e", 0.2823, 0.5412, 0.5155], ["N", "4e", 0.4209, 0.1115, 0.6244], ["H", "4e", 0.0465, 0.0664, 0.1797], ["H", "4e", 0.0309, 0.7037, 0.5128], ["H", "4e", 0.0971, 0.6341, 0.1439], ["H", "4e", 0.0831, 0.6141, 0.8467], ["H", "4e", 0.2147, 0.152, 0.6669], ["H", "4e", 0.2664, 0.5622, 0.6091], ["H", "4e", 0.2433, 0.5626, 0.7893], ["H", "4e", 0.2312, 0.6523, 0.444], ["H", "4e", 0.3476, 0.5662, 0.2743], ["H", "4e", 0.3934, 0.5601, 0.5511], ["H", "4e", 0.4702, 0.5123, 0.1195], ["H", "4e", 0.4112, 0.2012, 0.846], ["H", "4e", 0.4981, 0.7125, 0.8432]], "relaxed_in": "r²SCAN+rVV10", "starting_structure": "a measured one from the Crystallography Open Database"}, "ground_state": {"method": "r²SCAN+rVV10", "program": "dft", "energy_above_hull_meV_per_atom": 22, "magnetic_order": "none"}, "notes_on_the_results": {"notes": ["The Born charges, as means over directions and each element's atoms, are 2.17 for Ca, 0.67 for B, −0.97 for N and −0.05 for H. A line's dipole needn't follow from the mean Born charges, since their principal values run from 0.43 to 1.01 for B, from −1.56 to −0.61 for N and from −0.77 to 0.49 for H.", "The lowest vibration at Γ, at 52 cm⁻¹, is too near zero to tell whether the crystal would distort.", "The remaining notes are on the crystal's structure and ground state.", "Its volume ends 9% smaller than in the measured structure from which it began. The calculation leaves out thermal and zero-point expansion."]}, "run_times": {"this_property": ["r²SCAN+rVV10 finite-difference Γ-point phonons with their ground state (76 atoms, 16 k-points): 6.5 min on 16 vCPUs (AMD EPYC).", "r²SCAN DFPT permittivity and Born charges with their ground state (76 atoms, 16 k-points, further k-points of its own for the field's response): 23 s on 16 vCPUs (Intel Xeon).", "Together these used 1.8 vCPU-hours."]}}